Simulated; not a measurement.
{"material": "amorphous Nb₃₀Ti₂₇Ta₂₆La₁₇ oxide", "family": "optical oxide films and glasses", "design": {"base": "Ti", "second": "Ta", "second_percent": 26, "third": "La", "third_percent": 17, "fourth": "Nb", "fourth_percent": 30}, "nominal_atomic_percent": {"La": 5.32, "Nb": 9.39, "O": 68.7, "Ta": 8.14, "Ti": 8.45}, "method": "One cell of this glass, which learned potentials quenched from the melt and DFT then relaxed. One cell's values scatter about the glass's. Springs kept the hot anions from pairing. So fast a quench leaves more disorder than a real glass has, and the composition may really crystallise or unmix. VASP then calculated the cells in r²SCAN+rVV10 at one k-point, without spin. A cell counts as relaxed if no force is over 0.15 eV/Å. A learned potential proposes how the ions follow a strain or a field, and directions in which it slides are pinned. That can leave one cell's modulus a fifth too high. The moduli are Voigt's averages, an upper bound. Neighbours are counted within 1.32 times the cation's usual distance to its three nearest anions, and their means are over the cations. The mean bond length averages each kind of bond's median. The formation energy is from the elements' crystals and molecules, whose runs had their own cutoff and k-meshes, with no correction. The electrons' responses are plain r²SCAN's. The spectrum is of independent electrons on a finer mesh, with the empty bands raised by HSE06's shift. Tauc's line is fitted where α is 30,000 to 200,000 per cm, and no gap is given where it ends well below the cells' lowest transitions. The index is at 633 nm, from ε∞ in a finite field, with that spectrum's dispersion.", "check_against_measurements": {"summary": "Against measurements on dense films and bulk glasses of oxides and oxynitrides, this method's mean error, and its root-mean-square error in a change, were: density 1% low and 5% (45 cases); Young's modulus 18% low and 21% (29 cases); index 1% high and 3% (34 cases); dielectric constant κ 3% low and 37% (76 cases); Tauc gap 13% low and 23% (31 cases, and 1 with no value). Over amorphous materials of all sorts, they were 1% high and 2% for 50 bond lengths, and 1% high and 13% for 53 coordination numbers. No formation energy or thermal conductivity was compared.", "properties": {"density": {"bar": "met", "least_change_taken_as_resolved": "12%"}, "Young's modulus": {"bar": "missed, with an error in a change of 21% (23% among films), against a bar of 11% and 64% for predicting no change", "least_change_taken_as_resolved": "26%"}, "refractive index": {"bar": "missed, with an error in a change of 4.1% among films, against a bar of 3.5% and 19% for predicting no change", "least_change_taken_as_resolved": "7%"}, "dielectric constant κ": {"bar": "missed, with an error in a change of 37% (45% among films), against a bar of 15% and 90% for predicting no change", "least_change_taken_as_resolved": "57%"}, "Tauc gap": {"bar": "missed, with an error in a change of 23%, against a bar of 9% and 39% for predicting no change", "least_change_taken_as_resolved": "26%"}, "mean bond length": {"bar": "missed, with an error in a change of 2.7% among films, against a bar of 2% and 22% for predicting no change", "least_change_taken_as_resolved": "4%"}, "mean coordination number": {"bar": "missed, with an error in a change of 13% (15% among films), against a bar of 10% and 69% for predicting no change", "least_change_taken_as_resolved": "17%"}}}, "atoms_in_the_cell": {"La": 5, "Nb": 9, "O": 66, "Ta": 8, "Ti": 8}, "density_g_per_cm3": 5.893, "youngs_modulus_gpa": 92.987, "mean_coordination": 6.133, "mean_bond_length_angstrom": 2.087, "formation_energy_ev_per_atom": -3.19, "bulk_modulus_gpa": 93.974, "shear_modulus_gpa": 34.824, "failures": [], "structure_from_the_learned_potential": {"cubic_cell_side_angstrom": 10.865, "positions_angstrom": {"La": [[3.128, 3.126, 7.806], [9.988, 3.87, 8.668], [9.412, 8.322, 6.838], [4.767, 9.252, 9.522], [6.235, 4.921, 4.057]], "Nb": [[8.028, 9.436, 1.473], [1.813, 4.158, 0.341], [10.651, 0.827, 7.326], [2.054, 8.557, 1.124], [6.535, 2.379, 9.905], [1.956, 5.725, 5.859], [10.02, 1.532, 0.272], [2.461, 6.364, 9.272], [10.304, 6.989, 3.31]], "O": [[9.797, 5.532, 2.331], [0.576, 5.602, 4.407], [5.751, 6.651, 10.648], [1.792, 10.029, 2.556], [2.461, 9.726, 5.464], [7.198, 4.939, 1.541], [7.148, 8.681, 0.105], [1.19, 7.32, 2.608], [6.14, 7.243, 3.753], [2.949, 10.19, 0.366], [0.301, 8.57, 0.317], [1.25, 6.15, 0.121], [7.748, 8.901, 5.417], [2.033, 4.684, 2.118], [0.735, 0.853, 0.815], [3.518, 7.764, 2.102], [9.143, 8.165, 2.241], [3.384, 10.344, 7.861], [0.104, 3.379, 0.043], [6.002, 0.681, 10.009], [5.27, 2.779, 3.722], [3.259, 1.475, 5.873], [0.672, 6.972, 8.726], [9.424, 5.594, 10.609], [3.147, 7.85, 8.123], [0.72, 0.708, 5.536], [3.279, 6.222, 4.588], [8.334, 2.925, 10.693], [8.451, 3.752, 4.203], [2.969, 5.488, 7.476], [9.496, 2.158, 6.512], [9.079, 7.768, 9.198], [6.463, 8.055, 8.391], [10.667, 8.803, 4.503], [10.058, 1.309, 9.282], [0.448, 9.801, 7.561], [4.573, 5.334, 2.293], [9.223, 6.449, 4.882], [2.408, 3.788, 5.518], [1.602, 4.435, 9.199], [8.902, 0.026, 0.695], [2.19, 1.632, 3.226], [6.758, 9.891, 2.765], [8.593, 4.746, 6.756], [4.551, 0.861, 1.822], [7.362, 5.327, 8.937], [3.045, 7.837, 10.478], [5.575, 3.338, 0.306], [5.133, 10.753, 4.375], [0.274, 4.733, 6.738], [3.575, 5.093, 10.493], [2.729, 2.432, 0.383], [5.761, 5.469, 6.338], [5.871, 0.447, 6.98], [7.718, 2.466, 8.271], [1.226, 7.439, 6.293], [10.174, 0.416, 3.437], [1.04, 2.101, 7.801], [10.809, 2.98, 4.441], [4.923, 8.856, 5.931], [9.662, 2.751, 1.943], [7.522, 1.67, 2.369], [8.817, 10.73, 7.229], [6.68, 2.967, 6.047], [5.392, 3.344, 8.529], [7.675, 1.023, 4.721]], "Ta": [[6.712, 4.361, 7.386], [4.174, 10.699, 6.151], [9.874, 4.61, 5.28], [6.182, 8.872, 4.523], [7.552, 1.296, 6.636], [9.09, 1.962, 3.589], [2.655, 0.875, 1.491], [5.864, 1.203, 3.137]], "Ti": [[1.7, 2.246, 4.836], [0.755, 10.223, 4.132], [5.312, 5.157, 0.641], [7.274, 7.103, 9.566], [2.965, 6.186, 2.807], [2.038, 8.925, 7.092], [10.515, 7.12, 10.226], [8.826, 4.436, 1.078]]}}, "structure_relaxed_by_dft": {"cubic_cell_side_angstrom": 10.757, "positions_angstrom": {"La": [[3.163, 2.902, 7.69], [9.822, 4.071, 8.603], [9.146, 8.324, 6.859], [5.125, 9.232, 9.03], [5.779, 4.854, 4.05]], "Nb": [[7.99, 9.285, 1.359], [1.794, 4.235, 0.35], [10.397, 0.868, 7.216], [2.202, 8.473, 1.049], [6.588, 2.34, 9.813], [1.881, 5.64, 5.937], [9.892, 1.593, 0.249], [2.796, 6.502, 9.268], [10.221, 7.205, 3.531]], "O": [[9.44, 5.429, 2.949], [0.673, 5.695, 4.327], [5.817, 6.311, 10.273], [1.822, 9.954, 2.476], [2.305, 9.56, 5.378], [6.971, 4.879, 1.66], [7.307, 8.397, 10.687], [1.094, 7.391, 2.641], [6.155, 7.097, 3.628], [2.79, 10.118, 0.174], [0.221, 8.452, 0.433], [1.786, 6.508, 0.452], [7.636, 8.964, 5.223], [1.709, 4.564, 2.14], [0.699, 0.864, 0.776], [3.431, 7.791, 2.293], [9.017, 8.074, 2.319], [3.253, 10.182, 7.766], [0.227, 3.284, 10.612], [6.146, 0.596, 9.891], [5.063, 2.699, 3.511], [3.254, 1.456, 5.821], [1.272, 7.8, 8.945], [9.51, 5.613, 0.297], [3.51, 7.682, 7.9], [0.751, 0.774, 5.447], [3.258, 6.047, 4.549], [8.273, 2.952, 10.615], [8.176, 3.664, 4.123], [2.84, 5.273, 7.58], [9.191, 1.758, 5.878], [9.362, 7.079, 8.959], [6.922, 7.812, 8.117], [10.516, 8.832, 4.582], [9.895, 1.326, 9.135], [0.349, 9.878, 7.464], [4.253, 5.307, 2.11], [9.254, 6.611, 5.157], [2.438, 3.755, 5.518], [1.021, 5.313, 9.411], [8.823, 0.004, 0.651], [2.156, 1.592, 3.181], [6.611, 9.742, 2.533], [8.469, 4.504, 6.512], [4.498, 0.739, 1.632], [7.552, 5.003, 8.865], [3.622, 7.852, 10.397], [5.515, 3.193, 0.329], [4.909, 10.571, 4.198], [0.196, 4.778, 6.552], [3.492, 4.854, 10.184], [2.68, 2.507, 0.39], [5.679, 5.442, 6.363], [5.676, 0.225, 6.96], [7.665, 2.362, 8.064], [1.227, 7.371, 6.396], [10.053, 0.391, 3.387], [0.836, 2.289, 7.593], [10.691, 3.057, 4.351], [4.89, 8.677, 5.81], [9.613, 2.767, 1.98], [7.463, 1.636, 2.298], [8.554, 10.634, 7.338], [6.314, 2.824, 5.988], [5.364, 3.291, 8.496], [7.29, 0.903, 4.56]], "Ta": [[6.662, 4.223, 7.261], [3.913, 10.419, 5.919], [9.682, 4.667, 4.975], [6.08, 8.763, 4.336], [7.272, 1.141, 6.509], [8.895, 1.876, 3.687], [2.596, 0.86, 1.399], [5.769, 1.138, 2.989]], "Ti": [[1.659, 2.285, 4.755], [0.818, 10.209, 4.073], [5.323, 5.003, 0.655], [7.452, 6.805, 9.439], [2.675, 6.142, 2.849], [1.949, 8.73, 7.429], [10.732, 6.953, 10.252], [8.745, 4.455, 1.49]]}}, "run_times": ["melt and quench on the learned potential PET-MAD-S 1.6 (with VASP's single points, to correct its pressure), 6 runs (96 to 102 atoms): 8,711 to 10,808 s each on 4 vCPUs (AMD EPYC).", "r²SCAN+rVV10 relaxation in VASP, 6 runs (96 to 102 atoms): 891 to 2,212 s each on 16 vCPUs (AMD EPYC, Intel Xeon).", "r²SCAN response to a field in VASP, 4 runs (96 to 102 atoms): 3,195 to 4,501 s each on 16 vCPUs (AMD EPYC, Intel Xeon).", "r²SCAN+rVV10 force constants in VASP, 4 runs (96 to 102 atoms): 849 to 1,607 s each on 16 vCPUs (AMD EPYC).", "r²SCAN+rVV10 elastic constants in VASP, 6 runs (96 to 102 atoms): 1,166 to 1,821 s each on 16 vCPUs (AMD EPYC, Intel Xeon).", "HSE06 levels in VASP, 4 runs (96 to 102 atoms): 169 to 472 s each on 16 vCPUs (AMD EPYC, Intel Xeon).", "r²SCAN optical spectrum in VASP, 4 runs (96 to 102 atoms): 1,141 to 1,254 s each on 16 vCPUs (AMD EPYC, Intel Xeon).", "r²SCAN response to a field in VASP (again, by damped steps, as the Born charges had missed their sum rule) (99 atoms): 7,347 s on 16 vCPUs (AMD EPYC)."]}